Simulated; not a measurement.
{"formula": "Sc3Ir2Sn3", "space_group": "P-62m", "property": "Mössbauer parameters", "of": {"nucleus": "119Sn"}, "method": {"name": "r²SCAN", "program": "dft", "known_error": "In our tests its isomer shifts missed 27 measured ones by 0.12 mm/s on average, and its splittings were typically a quarter off, and too large for tin(II)."}, "notes": ["The parameters are for atoms at rest. Velocities are for the γ ray of 23.87 keV. The splitting has the sign of eQVzz, for the excited level's tabulated quadrupole moment Q of −132 mb (Stone, IAEA, INDC(NDS)-0833, 2021).", "The isomer shift is against CaSnO₃ or SnO₂, from the density at the nucleus by a straight line that is fitted to the measured shifts of 27 sites. How well it ranks similar crystals hasn't been tested.", "Spin–orbit coupling is left out, which can move the gradients at and beside Ir and Sn. In our tests it moved some heavy elements' by next to nothing, and Bi's in Bi₂Se₃ by over half."], "values": {"sites": {"Sn": {"isomer_shift_mm_per_s": 1.87, "quadrupole_splitting_mm_per_s": 1.02, "Vzz_1e21_V_per_m2": -12.3, "asymmetry": 0.15, "Vzz_axis": "at right angles to c"}}}, "structure": {"cell": {"a": 7.489, "c": 3.259}, "sites": [["Sc", "3f", 0.4069, 0, 0], ["Ir", "2d", "1/3", "2/3", 0.5], ["Sn", "3g", 0.75, 0, 0.5]], "relaxed_in": "r²SCAN", "starting_structure": "a calculated one from the Alexandria database"}, "ground_state": {"method": "r²SCAN", "program": "dft", "energy_above_hull_meV_per_atom": 17, "magnetic_order": "none"}, "notes_on_the_results": {"notes": ["By Löwdin's projections, Sn's valence shell holds 1.43 s and 2.93 p electrons, of which the p orbital along the axis of Vzz holds 1.10 electrons, and the two across it 0.92 each on average. These counts move charge from anions to cations, so they compare only between sites with like neighbours, and to about 0.03 electron. In our tests an imbalance of under 0.2 electron followed the gradient poorly. In a few test crystals an s electron was worth about +3.6 mm/s of shift, and a p electron −0.4."]}, "run_times": {"this_property": ["r²SCAN single point with electric field gradients (8 atoms, 3,025 k-points): 16 s on 16 vCPUs (AMD EPYC).", "r²SCAN single point with electric field gradients (8 atoms, 1,620 k-points): 36 s on 4 vCPUs (AMD EPYC).", "r²SCAN single point (8 atoms, 735 k-points): 26 s on 4 vCPUs (AMD EPYC).", "Together these used 8.4 vCPU-minutes."]}}